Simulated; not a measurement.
{"material": "amorphous Zr₆₀Hf₃₂La₈ oxide", "family": "amorphous high-κ oxides", "design": {"base": "Zr", "second": "Hf", "second_percent": 32, "third": "La", "third_percent": 8, "fourth": null, "fourth_percent": 0, "nitrogen": 0}, "nominal_atomic_percent": {"Hf": 10.81, "La": 2.7, "O": 66.22, "Zr": 20.27}, "method": "One cell of this glass, which learned potentials quenched from the melt and DFT then relaxed. One cell's values scatter about the glass's. Springs kept the hot anions from pairing. So fast a quench leaves more disorder than a real glass has, and the composition may really crystallise or unmix. VASP then calculated the cells in r²SCAN+rVV10 at one k-point, without spin. A cell counts as relaxed if no force is over 0.15 eV/Å. A learned potential proposes how the ions follow a strain or a field, and directions in which it slides are pinned. That can leave one cell's modulus a fifth too high. The moduli are Voigt's averages, an upper bound. Neighbours are counted within 1.32 times the cation's usual distance to its three nearest anions, and their means are over the cations. The mean bond length averages each kind of bond's median. The formation energy is from the elements' crystals and molecules, whose runs had their own cutoff and k-meshes, with no correction. The electrons' responses are plain r²SCAN's. The spectrum is of independent electrons on a finer mesh, with the empty bands raised by HSE06's shift. Tauc's line is fitted where α is 30,000 to 200,000 per cm, and no gap is given where it ends well below the cells' lowest transitions. The index is at 633 nm, from ε∞ in a finite field, with that spectrum's dispersion.", "check_against_measurements": {"summary": "Against measurements on dense films and bulk glasses of oxides and oxynitrides, this method's mean error, and its root-mean-square error in a change, were: density 1% low and 5% (45 cases); Young's modulus 18% low and 21% (29 cases); index 1% high and 3% (34 cases); dielectric constant κ 3% low and 37% (76 cases); Tauc gap 13% low and 23% (31 cases, and 1 with no value). Over amorphous materials of all sorts, they were 1% high and 2% for 50 bond lengths, and 1% high and 13% for 53 coordination numbers. No formation energy or thermal conductivity was compared.", "properties": {"density": {"bar": "met", "least_change_taken_as_resolved": "12%"}, "Young's modulus": {"bar": "missed, with an error in a change of 21% (23% among films), against a bar of 11% and 64% for predicting no change", "least_change_taken_as_resolved": "26%"}, "refractive index": {"bar": "missed, with an error in a change of 4.1% among films, against a bar of 3.5% and 19% for predicting no change", "least_change_taken_as_resolved": "7%"}, "dielectric constant κ": {"bar": "missed, with an error in a change of 37% (45% among films), against a bar of 15% and 90% for predicting no change", "least_change_taken_as_resolved": "57%"}, "Tauc gap": {"bar": "missed, with an error in a change of 23%, against a bar of 9% and 39% for predicting no change", "least_change_taken_as_resolved": "26%"}, "mean bond length": {"bar": "missed, with an error in a change of 2.7% among films, against a bar of 2% and 22% for predicting no change", "least_change_taken_as_resolved": "4%"}, "mean coordination number": {"bar": "missed, with an error in a change of 13% (15% among films), against a bar of 10% and 69% for predicting no change", "least_change_taken_as_resolved": "17%"}}}, "known_limit": "In the comparison with measurements, five of nine films with much La or Zr had a calculated κ of 1.6 to 1.8 times the measured one, though two of LaLuO₃ had a third too little. So a rise in κ that comes from adding either may not be real.", "atoms_in_the_cell": {"Hf": 11, "La": 2, "O": 65, "Zr": 20}, "density_g_per_cm3": 6.86, "youngs_modulus_gpa": 129.271, "mean_coordination": 6.545, "mean_bond_length_angstrom": 2.162, "formation_energy_ev_per_atom": -3.721, "static_dielectric_constant": 20.948, "refractive_index": 2.144, "tauc_gap_ev": 5.306, "bulk_modulus_gpa": 124.531, "shear_modulus_gpa": 48.708, "electronic_dielectric_constant": 4.452, "hse06_gap_between_levels_at_gamma_ev": 5.155, "failures": [], "structure_from_the_learned_potential": {"cubic_cell_side_angstrom": 10.744, "positions_angstrom": {"Hf": [[4.906, 4.16, 8.007], [1.047, 6.511, 0.646], [10.283, 1.733, 9.042], [6.654, 1.446, 8.482], [8.857, 10.698, 0.665], [0.66, 10.031, 6.752], [4.38, 6.683, 10.166], [0.291, 4.36, 6.356], [7.852, 3.881, 5.659], [1.871, 4.023, 9.561], [7.964, 2.546, 2.645]], "La": [[8.278, 4.69, 9.363], [2.098, 10.083, 10.255]], "O": [[1.42, 6.004, 6.561], [0.447, 6.646, 2.546], [4.03, 8.083, 6.57], [9.641, 1.908, 0.433], [10.06, 0.795, 7.302], [4.01, 3.638, 2.513], [9.968, 6.9, 4.792], [1.686, 8.458, 5.855], [7.249, 0.245, 4.516], [8.723, 4.304, 3.527], [8.957, 6.072, 0.784], [3.913, 2.233, 4.78], [0.194, 3.682, 8.34], [1.625, 2.82, 5.941], [4.482, 4.688, 5.919], [7.163, 3.623, 1.233], [2.896, 7.106, 0.887], [2.517, 8.528, 3.397], [8.852, 6.867, 8.532], [0.398, 8.24, 0.043], [7.15, 5.859, 5.15], [7.677, 7.312, 2.706], [4.492, 0.037, 3.668], [5.883, 8.141, 9.87], [9.194, 9.687, 2.34], [1.9, 0.417, 7.997], [1.303, 2.122, 10.145], [8.008, 8.74, 5.16], [7.442, 1.796, 6.475], [3.741, 4.615, 10.356], [6.97, 10.261, 7.6], [3.868, 9.693, 1.014], [6.275, 5.575, 10.147], [3.384, 6.184, 4.169], [5.079, 2.175, 7.149], [10.242, 10.542, 9.818], [1.913, 0.815, 1.541], [0.981, 4.357, 0.731], [3.501, 8.36, 9.165], [5.738, 2.977, 9.568], [4.763, 1.694, 1.066], [10.228, 10.606, 5.021], [9.54, 8.976, 7.164], [9.192, 5.13, 6.651], [1.016, 8.703, 8.337], [5.148, 8.21, 4.185], [4.951, 0.068, 9.258], [9.95, 1.91, 2.907], [4.131, 6.044, 8.193], [9.747, 2.92, 5.501], [1.55, 6.052, 9.376], [6.199, 9.026, 1.675], [5.269, 6.564, 1.394], [6.82, 4.321, 7.394], [6.679, 2.859, 4.181], [8.38, 8.797, 10.644], [7.315, 0.428, 10.15], [1.995, 0.299, 5.363], [7.29, 0.707, 1.917], [1.123, 4.833, 4.417], [1.74, 2.55, 3.286], [8.437, 2.435, 8.838], [6.467, 7.533, 7.029], [3.026, 3.255, 8.11], [4.474, 10.639, 6.385]], "Zr": [[9.218, 6.126, 2.991], [5.35, 9.04, 8.076], [0.641, 2.413, 1.417], [7.195, 7.236, 0.654], [2.379, 7.319, 7.713], [3.08, 4.157, 4.345], [5.284, 6.592, 5.555], [8.46, 7.15, 6.413], [3.471, 9.432, 5.011], [5.707, 1.326, 5.26], [3.056, 1.585, 6.829], [5.627, 10.667, 0.474], [9.812, 8.46, 9.253], [5.239, 3.748, 0.741], [3.486, 1.493, 2.682], [1.341, 6.919, 4.405], [4.224, 8.115, 2.283], [0.329, 1.663, 4.621], [8.446, 10.569, 6.162], [7.516, 9.378, 3.266]]}}, "structure_relaxed_by_dft": {"cubic_cell_side_angstrom": 10.731, "positions_angstrom": {"Hf": [[4.893, 4.148, 8.008], [1.04, 6.502, 0.648], [10.301, 1.731, 9.017], [6.654, 1.454, 8.477], [8.861, 10.694, 0.656], [0.657, 10.013, 6.745], [4.364, 6.68, 10.146], [0.273, 4.35, 6.338], [7.834, 3.868, 5.656], [1.876, 4.014, 9.551], [7.952, 2.538, 2.657]], "La": [[8.262, 4.659, 9.374], [2.087, 10.068, 10.244]], "O": [[1.413, 5.98, 6.558], [0.452, 6.646, 2.546], [4.021, 8.071, 6.561], [9.649, 1.909, 0.405], [10.042, 0.79, 7.28], [4.002, 3.645, 2.51], [9.953, 6.888, 4.79], [1.685, 8.443, 5.857], [7.258, 0.265, 4.498], [8.697, 4.295, 3.532], [8.966, 6.061, 0.774], [3.898, 2.221, 4.773], [0.195, 3.69, 8.34], [1.602, 2.807, 5.937], [4.459, 4.674, 5.919], [7.176, 3.607, 1.226], [2.89, 7.107, 0.89], [2.516, 8.521, 3.401], [8.834, 6.846, 8.525], [0.397, 8.228, 0.035], [7.125, 5.842, 5.154], [7.673, 7.305, 2.69], [4.503, 0.035, 3.672], [5.88, 8.128, 9.849], [9.196, 9.685, 2.34], [1.866, 0.443, 8.0], [1.333, 2.117, 10.144], [7.995, 8.737, 5.148], [7.43, 1.8, 6.468], [3.749, 4.6, 10.317], [6.966, 10.259, 7.595], [3.861, 9.706, 1.033], [6.258, 5.569, 10.145], [3.377, 6.179, 4.171], [5.071, 2.17, 7.143], [10.24, 10.528, 9.795], [1.902, 0.808, 1.548], [0.969, 4.364, 0.719], [3.499, 8.35, 9.155], [5.751, 2.981, 9.562], [4.766, 1.71, 1.073], [10.222, 10.579, 5.011], [9.524, 8.96, 7.156], [9.171, 5.119, 6.637], [1.011, 8.692, 8.323], [5.147, 8.195, 4.181], [4.945, 0.082, 9.252], [9.934, 1.909, 2.896], [4.14, 6.043, 8.172], [9.724, 2.905, 5.48], [1.583, 6.052, 9.371], [6.189, 9.009, 1.664], [5.257, 6.545, 1.39], [6.804, 4.308, 7.395], [6.652, 2.856, 4.177], [8.377, 8.792, 10.638], [7.318, 0.433, 10.138], [1.998, 0.29, 5.365], [7.284, 0.697, 1.914], [1.106, 4.825, 4.41], [1.74, 2.557, 3.28], [8.449, 2.417, 8.815], [6.457, 7.54, 7.016], [3.013, 3.253, 8.09], [4.468, 10.618, 6.395]], "Zr": [[9.21, 6.116, 2.985], [5.341, 9.039, 8.058], [0.647, 2.424, 1.417], [7.187, 7.233, 0.642], [2.369, 7.299, 7.703], [3.07, 4.146, 4.336], [5.26, 6.576, 5.551], [8.437, 7.141, 6.409], [3.467, 9.416, 5.009], [5.696, 1.316, 5.256], [3.052, 1.582, 6.823], [5.623, 10.664, 0.477], [9.795, 8.446, 9.235], [5.246, 3.769, 0.754], [3.483, 1.484, 2.674], [1.333, 6.917, 4.401], [4.222, 8.106, 2.28], [0.326, 1.647, 4.613], [8.435, 10.564, 6.152], [7.511, 9.371, 3.256]]}}, "run_times": ["melt and quench on the learned potential PET-MAD-S 1.6 (with VASP's single points, to correct its pressure), 6 runs (98 to 100 atoms): 6,180 to 14,015 s each on 4 vCPUs (AMD EPYC).", "r²SCAN+rVV10 relaxation in VASP, 6 runs (98 to 100 atoms): 254 to 1,687 s each on 16 vCPUs (AMD EPYC, Intel Xeon).", "r²SCAN response to a field in VASP, 4 runs (98 to 100 atoms): 2,160 to 3,962 s each on 16 vCPUs (AMD EPYC, Intel Xeon).", "r²SCAN+rVV10 force constants in VASP, 4 runs (98 to 100 atoms): 517 to 996 s each on 16 vCPUs (AMD EPYC, Intel Xeon).", "r²SCAN+rVV10 elastic constants in VASP, 6 runs (98 to 100 atoms): 966 to 2,008 s each on 16 vCPUs (AMD EPYC, Intel Xeon).", "HSE06 levels in VASP, 4 runs (98 to 100 atoms): 365 to 554 s each on 16 vCPUs (AMD EPYC, Intel Xeon).", "r²SCAN optical spectrum in VASP, 4 runs (98 to 100 atoms): 694 to 1,266 s each on 16 vCPUs (AMD EPYC, Intel Xeon)."]}